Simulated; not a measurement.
{"series": "on α-cristobalite SiO₂(101) with 4.9 single silanols per nm²: GeCl₄ binds at O–H and loses Cl as HCl, with or without a helper, whose own adsorption counts in energies from the gas", "what_changes": "the helping molecule", "about": "These values are gathered from the members' own records, and the series may have further members that aren't given here. A pair of members is compared in the methods that have both. The methods disagree on it if two put it in opposite orders, each by more than any stated margin, and it's otherwise too close to tell if one is within that margin. Signs are counted likewise. A percentage is null where the mean size is within the margin. Agreement between methods doesn't show that they're right.", "quantities": [{"quantity": "the barrier from the lowest earlier minimum on the surface to the saddle, in eV", "methods_and_checks": ["Plane-wave PAW DFT on slabs in VASP 6.6.1, with no zero-point terms. A learned potential proposed the structures, r²SCAN+rVV10 converged them, and any other method is a single point on those. This sort of step missed our check against measurements. Against 4 measured apparent activation energies, of silanes with silica's OH and of water with Al–CH₃, with zero-point terms added, r²SCAN+rVV10 was off by 0.27 eV on average (31% of their mean size), and too low in 2. On the same structures the error was 0.26 eV (30%) in HSE06-D3(BJ), 0.28 eV (33%) in rev-vdW-DF2, 0.48 eV (56%) in RPBE. Of 5 differences over 0.3 eV between those cases, r²SCAN+rVV10 had the right sign in 3, and was off by 0.45 eV (55%) on average. One reference was measured in supercritical CO₂, and one is our slope through two measured rates. No barrier of a metal precursor, or on a nitride, was checked. As a rough test of energies, one molecule's ligand exchanges in r²SCAN+rVV10 released this share of a whole cycle's measured heat, which includes the film's condensation: 72% for Al₂O₃. These checks, and any counts of repeated searches, are from calculations in our DFT code, another code. On our DFT code's structures for 81 cases, VASP's barriers and energies differed from that code's by a mean 0.016 eV in r²SCAN+rVV10 (1.4% of their mean size), by 0.009 eV or less in HSE06-D3(BJ) and RPBE (under 1%), and by 0.031 eV in rev-vdW-DF2 (3%). In the 38 quickest of 64 cases that were repeated whole, r²SCAN+rVV10's values differed by a median 0.013 eV (1%). But three of those searches ended with another path or site, and had values up to fourfold, or 1.5 eV, apart. RPBE has no dispersion term, so can put a state that dispersion binds, as it does a large adsorbed molecule, far too high. The methods' agreement is therefore also counted without it. A value “on a cluster” is a hybrid's on the slab, corrected to the named method on a cluster that is cut from it, and so isn't independent of that hybrid's."], "members": [{"member": "none", "note": "Its own record lists a doubt.", "r²SCAN+rVV10": 0.8, "CCSD(T) on a cluster": 0.92, "HSE06-D3(BJ)": 0.82, "rev-vdW-DF2": 0.8, "RPBE": 1.07, "ωB97M-V on a cluster": 0.84}, {"member": "one H₂O from the gas, which passes the proton on", "note": "Its own record lists a doubt.", "r²SCAN+rVV10": 0.63, "CCSD(T) on a cluster": 0.94, "HSE06-D3(BJ)": 0.75, "rev-vdW-DF2": 0.67, "RPBE": 1.08, "ωB97M-V on a cluster": 0.78}, {"member": "one MeNH₂ from the gas, which leaves bound to the hydrogen halide", "r²SCAN+rVV10": 0.32, "CCSD(T) on a cluster": 0.49, "HSE06-D3(BJ)": 0.38, "rev-vdW-DF2": 0.32, "RPBE": 0.48, "ωB97M-V on a cluster": 0.41}, {"member": "one NH₃ from the gas, which leaves bound to the hydrogen halide", "r²SCAN+rVV10": 0.22, "CCSD(T) on a cluster": 0.27, "HSE06-D3(BJ)": 0.22, "rev-vdW-DF2": 0.22, "RPBE": 0.39, "ωB97M-V on a cluster": 0.19}, {"member": "one NMe₃ from the gas, which leaves bound to the hydrogen halide", "r²SCAN+rVV10": 0.6, "HSE06-D3(BJ)": 0.62, "rev-vdW-DF2": 0.6, "RPBE": 1.0, "ωB97M-V on a cluster": 0.55}, {"member": "one pyridine from the gas, which leaves bound to the hydrogen halide", "r²SCAN+rVV10": 0.5, "HSE06-D3(BJ)": 0.51, "rev-vdW-DF2": 0.49, "RPBE": 0.67, "ωB97M-V on a cluster": 0.49}], "agreement": {"margin": 0.03, "all methods but CCSD(T) on a cluster and RPBE and ωB97M-V on a cluster": {"on_each_member's_sign": {"agree": 6, "disagree": 0}, "on_each_pair's_order": {"agree": 14, "disagree": 0, "too_close_to_tell": 1}}, "all methods": {"on_each_member's_sign": {"agree": 6, "disagree": 0}, "on_each_pair's_order": {"agree": 13, "disagree": 0, "too_close_to_tell": 2}}, "HSE06-D3(BJ) against r²SCAN+rVV10": {"on_each_member's_sign": {"agree": 6, "disagree": 0}, "on_each_pair's_order": {"agree": 14, "disagree": 0, "too_close_to_tell": 1}, "mean_difference": 0.0383, "mean_absolute_difference_as_percent_of_the_mean_size": 7.5, "mean_absolute_difference_in_changes_between_members_as_percent_of_their_mean_size": 19.1}, "rev-vdW-DF2 against r²SCAN+rVV10": {"on_each_member's_sign": {"agree": 6, "disagree": 0}, "on_each_pair's_order": {"agree": 14, "disagree": 0, "too_close_to_tell": 1}, "mean_difference": 0.005, "mean_absolute_difference_as_percent_of_the_mean_size": 1.6, "mean_absolute_difference_in_changes_between_members_as_percent_of_their_mean_size": 6.4}, "RPBE against r²SCAN+rVV10": {"on_each_member's_sign": {"agree": 6, "disagree": 0}, "on_each_pair's_order": {"agree": 13, "disagree": 0, "too_close_to_tell": 2}, "mean_difference": 0.27, "mean_absolute_difference_as_percent_of_the_mean_size": 52.8, "mean_absolute_difference_in_changes_between_members_as_percent_of_their_mean_size": 57.0}, "ωB97M-V on a cluster against r²SCAN+rVV10": {"on_each_member's_sign": {"agree": 6, "disagree": 0}, "on_each_pair's_order": {"agree": 14, "disagree": 0, "too_close_to_tell": 1}, "mean_difference": 0.0317, "mean_absolute_difference_as_percent_of_the_mean_size": 12.1, "mean_absolute_difference_in_changes_between_members_as_percent_of_their_mean_size": 35.9}, "CCSD(T) on a cluster against r²SCAN+rVV10": {"on_each_member's_sign": {"agree": 4, "disagree": 0}, "on_each_pair's_order": {"agree": 5, "disagree": 0, "too_close_to_tell": 1}, "mean_difference": 0.162, "mean_absolute_difference_as_percent_of_the_mean_size": 33.0, "mean_absolute_difference_in_changes_between_members_as_percent_of_their_mean_size": 40.5}}}, {"quantity": "the largest rise on the whole way from the reactants to the products, any desorption included, in eV", "methods_and_checks": ["Plane-wave PAW DFT on slabs in VASP 6.6.1, with no zero-point terms. A learned potential proposed the structures, r²SCAN+rVV10 converged them, and any other method is a single point on those. This sort of step missed our check against measurements. Against 4 measured apparent activation energies, of silanes with silica's OH and of water with Al–CH₃, with zero-point terms added, r²SCAN+rVV10 was off by 0.27 eV on average (31% of their mean size), and too low in 2. On the same structures the error was 0.26 eV (30%) in HSE06-D3(BJ), 0.28 eV (33%) in rev-vdW-DF2, 0.48 eV (56%) in RPBE. Of 5 differences over 0.3 eV between those cases, r²SCAN+rVV10 had the right sign in 3, and was off by 0.45 eV (55%) on average. One reference was measured in supercritical CO₂, and one is our slope through two measured rates. No barrier of a metal precursor, or on a nitride, was checked. As a rough test of energies, one molecule's ligand exchanges in r²SCAN+rVV10 released this share of a whole cycle's measured heat, which includes the film's condensation: 72% for Al₂O₃. These checks, and any counts of repeated searches, are from calculations in our DFT code, another code. On our DFT code's structures for 81 cases, VASP's barriers and energies differed from that code's by a mean 0.016 eV in r²SCAN+rVV10 (1.4% of their mean size), by 0.009 eV or less in HSE06-D3(BJ) and RPBE (under 1%), and by 0.031 eV in rev-vdW-DF2 (3%). In the 38 quickest of 64 cases that were repeated whole, r²SCAN+rVV10's values differed by a median 0.013 eV (1%). But three of those searches ended with another path or site, and had values up to fourfold, or 1.5 eV, apart. RPBE has no dispersion term, so can put a state that dispersion binds, as it does a large adsorbed molecule, far too high. The methods' agreement is therefore also counted without it. A value “on a cluster” is a hybrid's on the slab, corrected to the named method on a cluster that is cut from it, and so isn't independent of that hybrid's."], "members": [{"member": "none", "note": "Its own record lists a doubt.", "r²SCAN+rVV10": 0.8, "CCSD(T) on a cluster": 0.92, "HSE06-D3(BJ)": 0.82, "rev-vdW-DF2": 0.8, "RPBE": 1.34, "ωB97M-V on a cluster": 0.84}, {"member": "one H₂O from the gas, which passes the proton on", "note": "Its own record lists a doubt.", "r²SCAN+rVV10": 1.37, "CCSD(T) on a cluster": 1.14, "HSE06-D3(BJ)": 1.28, "rev-vdW-DF2": 1.3, "RPBE": 1.08, "ωB97M-V on a cluster": 1.21}, {"member": "one MeNH₂ from the gas, which leaves bound to the hydrogen halide", "r²SCAN+rVV10": 1.43, "CCSD(T) on a cluster": 1.44, "HSE06-D3(BJ)": 1.39, "rev-vdW-DF2": 1.32, "RPBE": 0.48, "ωB97M-V on a cluster": 1.48}, {"member": "one NH₃ from the gas, which leaves bound to the hydrogen halide", "r²SCAN+rVV10": 1.38, "CCSD(T) on a cluster": 1.32, "HSE06-D3(BJ)": 1.33, "rev-vdW-DF2": 1.26, "RPBE": 0.39, "ωB97M-V on a cluster": 1.4}, {"member": "one NMe₃ from the gas, which leaves bound to the hydrogen halide", "r²SCAN+rVV10": 1.3, "HSE06-D3(BJ)": 1.34, "rev-vdW-DF2": 1.25, "RPBE": 1.0, "ωB97M-V on a cluster": 1.43}, {"member": "one pyridine from the gas, which leaves bound to the hydrogen halide", "r²SCAN+rVV10": 1.44, "HSE06-D3(BJ)": 1.42, "rev-vdW-DF2": 1.36, "RPBE": 0.8, "ωB97M-V on a cluster": 1.48}], "agreement": {"margin": 0.03, "all methods but CCSD(T) on a cluster and RPBE and ωB97M-V on a cluster": {"on_each_member's_sign": {"agree": 6, "disagree": 0}, "on_each_pair's_order": {"agree": 10, "disagree": 2, "too_close_to_tell": 3}}, "all methods": {"on_each_member's_sign": {"agree": 6, "disagree": 0}, "on_each_pair's_order": {"agree": 2, "disagree": 12, "too_close_to_tell": 1}}, "HSE06-D3(BJ) against r²SCAN+rVV10": {"on_each_member's_sign": {"agree": 6, "disagree": 0}, "on_each_pair's_order": {"agree": 11, "disagree": 1, "too_close_to_tell": 3}, "mean_difference": -0.0233, "mean_absolute_difference_as_percent_of_the_mean_size": 3.4, "mean_absolute_difference_in_changes_between_members_as_percent_of_their_mean_size": 24.4}, "rev-vdW-DF2 against r²SCAN+rVV10": {"on_each_member's_sign": {"agree": 6, "disagree": 0}, "on_each_pair's_order": {"agree": 11, "disagree": 0, "too_close_to_tell": 4}, "mean_difference": -0.0717, "mean_absolute_difference_as_percent_of_the_mean_size": 5.6, "mean_absolute_difference_in_changes_between_members_as_percent_of_their_mean_size": 21.9}, "RPBE against r²SCAN+rVV10": {"on_each_member's_sign": {"agree": 6, "disagree": 0}, "on_each_pair's_order": {"agree": 3, "disagree": 10, "too_close_to_tell": 2}, "mean_difference": -0.438, "mean_absolute_difference_as_percent_of_the_mean_size": 48.1, "mean_absolute_difference_in_changes_between_members_as_percent_of_their_mean_size": 276.9}, "ωB97M-V on a cluster against r²SCAN+rVV10": {"on_each_member's_sign": {"agree": 6, "disagree": 0}, "on_each_pair's_order": {"agree": 11, "disagree": 1, "too_close_to_tell": 3}, "mean_difference": 0.02, "mean_absolute_difference_as_percent_of_the_mean_size": 5.7, "mean_absolute_difference_in_changes_between_members_as_percent_of_their_mean_size": 42.8}, "CCSD(T) on a cluster against r²SCAN+rVV10": {"on_each_member's_sign": {"agree": 4, "disagree": 0}, "on_each_pair's_order": {"agree": 5, "disagree": 0, "too_close_to_tell": 1}, "mean_difference": -0.04, "mean_absolute_difference_as_percent_of_the_mean_size": 8.4, "mean_absolute_difference_in_changes_between_members_as_percent_of_their_mean_size": 58.9}}}, {"quantity": "the saddle's energy from the gas, in eV", "methods_and_checks": ["Plane-wave PAW DFT on slabs in VASP 6.6.1, with no zero-point terms. A learned potential proposed the structures, r²SCAN+rVV10 converged them, and any other method is a single point on those. This sort of step missed our check against measurements. Against 4 measured apparent activation energies, of silanes with silica's OH and of water with Al–CH₃, with zero-point terms added, r²SCAN+rVV10 was off by 0.27 eV on average (31% of their mean size), and too low in 2. On the same structures the error was 0.26 eV (30%) in HSE06-D3(BJ), 0.28 eV (33%) in rev-vdW-DF2, 0.48 eV (56%) in RPBE. Of 5 differences over 0.3 eV between those cases, r²SCAN+rVV10 had the right sign in 3, and was off by 0.45 eV (55%) on average. One reference was measured in supercritical CO₂, and one is our slope through two measured rates. No barrier of a metal precursor, or on a nitride, was checked. As a rough test of energies, one molecule's ligand exchanges in r²SCAN+rVV10 released this share of a whole cycle's measured heat, which includes the film's condensation: 72% for Al₂O₃. These checks, and any counts of repeated searches, are from calculations in our DFT code, another code. On our DFT code's structures for 81 cases, VASP's barriers and energies differed from that code's by a mean 0.016 eV in r²SCAN+rVV10 (1.4% of their mean size), by 0.009 eV or less in HSE06-D3(BJ) and RPBE (under 1%), and by 0.031 eV in rev-vdW-DF2 (3%). In the 38 quickest of 64 cases that were repeated whole, r²SCAN+rVV10's values differed by a median 0.013 eV (1%). But three of those searches ended with another path or site, and had values up to fourfold, or 1.5 eV, apart. RPBE has no dispersion term, so can put a state that dispersion binds, as it does a large adsorbed molecule, far too high. The methods' agreement is therefore also counted without it. A value “on a cluster” is a hybrid's on the slab, corrected to the named method on a cluster that is cut from it, and so isn't independent of that hybrid's."], "members": [{"member": "none", "note": "Its own record lists a doubt.", "r²SCAN+rVV10": 0.35, "CCSD(T) on a cluster": 0.44, "HSE06-D3(BJ)": 0.31, "rev-vdW-DF2": 0.4, "RPBE": 1.34, "ωB97M-V on a cluster": 0.34}, {"member": "one H₂O from the gas, which passes the proton on", "note": "Its own record lists a doubt.", "r²SCAN+rVV10": -0.65, "CCSD(T) on a cluster": -0.32, "HSE06-D3(BJ)": -0.54, "rev-vdW-DF2": -0.48, "RPBE": 0.98, "ωB97M-V on a cluster": -0.48}, {"member": "one MeNH₂ from the gas, which leaves bound to the hydrogen halide", "r²SCAN+rVV10": -1.09, "CCSD(T) on a cluster": -0.92, "HSE06-D3(BJ)": -1.04, "rev-vdW-DF2": -1.0, "RPBE": 0.36, "ωB97M-V on a cluster": -1.0}, {"member": "one NH₃ from the gas, which leaves bound to the hydrogen halide", "r²SCAN+rVV10": -1.03, "CCSD(T) on a cluster": -0.91, "HSE06-D3(BJ)": -1.07, "rev-vdW-DF2": -0.95, "RPBE": 0.24, "ωB97M-V on a cluster": -1.01}, {"member": "one NMe₃ from the gas, which leaves bound to the hydrogen halide", "r²SCAN+rVV10": -0.82, "HSE06-D3(BJ)": -0.84, "rev-vdW-DF2": -0.75, "RPBE": 0.99, "ωB97M-V on a cluster": -0.82}, {"member": "one pyridine from the gas, which leaves bound to the hydrogen halide", "r²SCAN+rVV10": -0.9, "HSE06-D3(BJ)": -0.96, "rev-vdW-DF2": -0.82, "RPBE": 0.8, "ωB97M-V on a cluster": -0.88}], "agreement": {"margin": 0.03, "all methods but CCSD(T) on a cluster and RPBE and ωB97M-V on a cluster": {"on_each_member's_sign": {"agree": 6, "disagree": 0}, "on_each_pair's_order": {"agree": 14, "disagree": 0, "too_close_to_tell": 1}}, "all methods": {"on_each_member's_sign": {"agree": 1, "disagree": 5}, "on_each_pair's_order": {"agree": 13, "disagree": 1, "too_close_to_tell": 1}}, "HSE06-D3(BJ) against r²SCAN+rVV10": {"on_each_member's_sign": {"agree": 6, "disagree": 0}, "on_each_pair's_order": {"agree": 14, "disagree": 0, "too_close_to_tell": 1}, "mean_difference": 0.0, "mean_absolute_difference_as_percent_of_the_mean_size": 6.6, "mean_absolute_difference_in_changes_between_members_as_percent_of_their_mean_size": 13.5}, "rev-vdW-DF2 against r²SCAN+rVV10": {"on_each_member's_sign": {"agree": 6, "disagree": 0}, "on_each_pair's_order": {"agree": 15, "disagree": 0}, "mean_difference": 0.09, "mean_absolute_difference_as_percent_of_the_mean_size": 11.2, "mean_absolute_difference_in_changes_between_members_as_percent_of_their_mean_size": 7.8}, "RPBE against r²SCAN+rVV10": {"on_each_member's_sign": {"agree": 1, "disagree": 5}, "on_each_pair's_order": {"agree": 13, "disagree": 1, "too_close_to_tell": 1}, "mean_difference": 1.47, "mean_absolute_difference_as_percent_of_the_mean_size": 182.9, "mean_absolute_difference_in_changes_between_members_as_percent_of_their_mean_size": 66.2}, "ωB97M-V on a cluster against r²SCAN+rVV10": {"on_each_member's_sign": {"agree": 6, "disagree": 0}, "on_each_pair's_order": {"agree": 14, "disagree": 0, "too_close_to_tell": 1}, "mean_difference": 0.0483, "mean_absolute_difference_as_percent_of_the_mean_size": 6.4, "mean_absolute_difference_in_changes_between_members_as_percent_of_their_mean_size": 13.9}, "CCSD(T) on a cluster against r²SCAN+rVV10": {"on_each_member's_sign": {"agree": 4, "disagree": 0}, "on_each_pair's_order": {"agree": 5, "disagree": 0, "too_close_to_tell": 1}, "mean_difference": 0.178, "mean_absolute_difference_as_percent_of_the_mean_size": 22.8, "mean_absolute_difference_in_changes_between_members_as_percent_of_their_mean_size": 16.4}}}, {"quantity": "the adsorption energy, in eV", "methods_and_checks": ["Plane-wave PAW DFT on slabs in VASP 6.6.1, with no zero-point terms. A learned potential proposed the structures, r²SCAN+rVV10 converged them, and any other method is a single point on those. This sort of step missed our check against measurements. Against 4 measured apparent activation energies, of silanes with silica's OH and of water with Al–CH₃, with zero-point terms added, r²SCAN+rVV10 was off by 0.27 eV on average (31% of their mean size), and too low in 2. On the same structures the error was 0.26 eV (30%) in HSE06-D3(BJ), 0.28 eV (33%) in rev-vdW-DF2, 0.48 eV (56%) in RPBE. Of 5 differences over 0.3 eV between those cases, r²SCAN+rVV10 had the right sign in 3, and was off by 0.45 eV (55%) on average. One reference was measured in supercritical CO₂, and one is our slope through two measured rates. No barrier of a metal precursor, or on a nitride, was checked. As a rough test of energies, one molecule's ligand exchanges in r²SCAN+rVV10 released this share of a whole cycle's measured heat, which includes the film's condensation: 72% for Al₂O₃. These checks, and any counts of repeated searches, are from calculations in our DFT code, another code. On our DFT code's structures for 81 cases, VASP's barriers and energies differed from that code's by a mean 0.016 eV in r²SCAN+rVV10 (1.4% of their mean size), by 0.009 eV or less in HSE06-D3(BJ) and RPBE (under 1%), and by 0.031 eV in rev-vdW-DF2 (3%). In the 38 quickest of 64 cases that were repeated whole, r²SCAN+rVV10's values differed by a median 0.013 eV (1%). But three of those searches ended with another path or site, and had values up to fourfold, or 1.5 eV, apart. RPBE has no dispersion term, so can put a state that dispersion binds, as it does a large adsorbed molecule, far too high. The methods' agreement is therefore also counted without it. A value “on a cluster” is a hybrid's on the slab, corrected to the named method on a cluster that is cut from it, and so isn't independent of that hybrid's."], "members": [{"member": "none", "note": "Its own record lists a doubt.", "r²SCAN+rVV10": -0.45, "CCSD(T) on a cluster": -0.48, "HSE06-D3(BJ)": -0.51, "rev-vdW-DF2": -0.39, "RPBE": 0.27, "ωB97M-V on a cluster": -0.5}, {"member": "one H₂O from the gas, which passes the proton on", "note": "Its own record lists a doubt.", "r²SCAN+rVV10": -1.27, "CCSD(T) on a cluster": -1.25, "HSE06-D3(BJ)": -1.29, "rev-vdW-DF2": -1.15, "RPBE": -0.1, "ωB97M-V on a cluster": -1.26}, {"member": "one MeNH₂ from the gas, which leaves bound to the hydrogen halide", "r²SCAN+rVV10": -1.41, "CCSD(T) on a cluster": -1.41, "HSE06-D3(BJ)": -1.43, "rev-vdW-DF2": -1.33, "RPBE": -0.12, "ωB97M-V on a cluster": -1.41}, {"member": "one NH₃ from the gas, which leaves bound to the hydrogen halide", "r²SCAN+rVV10": -1.25, "CCSD(T) on a cluster": -1.17, "HSE06-D3(BJ)": -1.29, "rev-vdW-DF2": -1.17, "RPBE": -0.15, "ωB97M-V on a cluster": -1.2}, {"member": "one NMe₃ from the gas, which leaves bound to the hydrogen halide", "r²SCAN+rVV10": -1.42, "HSE06-D3(BJ)": -1.46, "rev-vdW-DF2": -1.35, "RPBE": -0.01, "ωB97M-V on a cluster": -1.36}, {"member": "one pyridine from the gas, which leaves bound to the hydrogen halide", "r²SCAN+rVV10": -1.4, "HSE06-D3(BJ)": -1.48, "rev-vdW-DF2": -1.31, "RPBE": 0.13, "ωB97M-V on a cluster": -1.37}], "agreement": {"margin": 0.03, "all methods but CCSD(T) on a cluster and RPBE and ωB97M-V on a cluster": {"on_each_member's_sign": {"agree": 6, "disagree": 0}, "on_each_pair's_order": {"agree": 11, "disagree": 0, "too_close_to_tell": 4}}, "all methods": {"on_each_member's_sign": {"agree": 3, "disagree": 2, "too_close_to_tell": 1}, "on_each_pair's_order": {"agree": 5, "disagree": 6, "too_close_to_tell": 4}}, "HSE06-D3(BJ) against r²SCAN+rVV10": {"on_each_member's_sign": {"agree": 6, "disagree": 0}, "on_each_pair's_order": {"agree": 11, "disagree": 0, "too_close_to_tell": 4}, "mean_difference": -0.0433, "mean_absolute_difference_as_percent_of_the_mean_size": 3.6, "mean_absolute_difference_in_changes_between_members_as_percent_of_their_mean_size": 7.7}, "rev-vdW-DF2 against r²SCAN+rVV10": {"on_each_member's_sign": {"agree": 6, "disagree": 0}, "on_each_pair's_order": {"agree": 11, "disagree": 0, "too_close_to_tell": 4}, "mean_difference": 0.0833, "mean_absolute_difference_as_percent_of_the_mean_size": 6.9, "mean_absolute_difference_in_changes_between_members_as_percent_of_their_mean_size": 6.6}, "RPBE against r²SCAN+rVV10": {"on_each_member's_sign": {"agree": 3, "disagree": 2, "too_close_to_tell": 1}, "on_each_pair's_order": {"agree": 5, "disagree": 4, "too_close_to_tell": 6}, "mean_difference": 1.2, "mean_absolute_difference_as_percent_of_the_mean_size": 100.3, "mean_absolute_difference_in_changes_between_members_as_percent_of_their_mean_size": 93.4}, "ωB97M-V on a cluster against r²SCAN+rVV10": {"on_each_member's_sign": {"agree": 6, "disagree": 0}, "on_each_pair's_order": {"agree": 11, "disagree": 0, "too_close_to_tell": 4}, "mean_difference": 0.0167, "mean_absolute_difference_as_percent_of_the_mean_size": 2.8, "mean_absolute_difference_in_changes_between_members_as_percent_of_their_mean_size": 13.2}, "CCSD(T) on a cluster against r²SCAN+rVV10": {"on_each_member's_sign": {"agree": 4, "disagree": 0}, "on_each_pair's_order": {"agree": 5, "disagree": 0, "too_close_to_tell": 1}, "mean_difference": 0.0175, "mean_absolute_difference_as_percent_of_the_mean_size": 3.0, "mean_absolute_difference_in_changes_between_members_as_percent_of_their_mean_size": 12.1}}}, {"quantity": "the reaction energy, in eV", "methods_and_checks": ["Plane-wave PAW DFT on slabs in VASP 6.6.1, with no zero-point terms. A learned potential proposed the structures, r²SCAN+rVV10 converged them, and any other method is a single point on those. This sort of step missed our check against measurements. Against 4 measured apparent activation energies, of silanes with silica's OH and of water with Al–CH₃, with zero-point terms added, r²SCAN+rVV10 was off by 0.27 eV on average (31% of their mean size), and too low in 2. On the same structures the error was 0.26 eV (30%) in HSE06-D3(BJ), 0.28 eV (33%) in rev-vdW-DF2, 0.48 eV (56%) in RPBE. Of 5 differences over 0.3 eV between those cases, r²SCAN+rVV10 had the right sign in 3, and was off by 0.45 eV (55%) on average. One reference was measured in supercritical CO₂, and one is our slope through two measured rates. No barrier of a metal precursor, or on a nitride, was checked. As a rough test of energies, one molecule's ligand exchanges in r²SCAN+rVV10 released this share of a whole cycle's measured heat, which includes the film's condensation: 72% for Al₂O₃. These checks, and any counts of repeated searches, are from calculations in our DFT code, another code. On our DFT code's structures for 81 cases, VASP's barriers and energies differed from that code's by a mean 0.016 eV in r²SCAN+rVV10 (1.4% of their mean size), by 0.009 eV or less in HSE06-D3(BJ) and RPBE (under 1%), and by 0.031 eV in rev-vdW-DF2 (3%). In the 38 quickest of 64 cases that were repeated whole, r²SCAN+rVV10's values differed by a median 0.013 eV (1%). But three of those searches ended with another path or site, and had values up to fourfold, or 1.5 eV, apart. RPBE has no dispersion term, so can put a state that dispersion binds, as it does a large adsorbed molecule, far too high. The methods' agreement is therefore also counted without it. A value “on a cluster” is a hybrid's on the slab, corrected to the named method on a cluster that is cut from it, and so isn't independent of that hybrid's."], "members": [{"member": "none", "note": "Its own record lists a doubt.", "r²SCAN+rVV10": 0.03, "CCSD(T) on a cluster": -0.2, "HSE06-D3(BJ)": -0.1, "rev-vdW-DF2": 0.09, "RPBE": 0.43, "ωB97M-V on a cluster": -0.14}, {"member": "one H₂O from the gas, which passes the proton on", "note": "Its own record lists a doubt. In RPBE another of its products lies lower.", "r²SCAN+rVV10": 0.0, "HSE06-D3(BJ)": -0.1, "rev-vdW-DF2": 0.05, "RPBE": 0.46}, {"member": "one MeNH₂ from the gas, which leaves bound to the hydrogen halide", "note": "In RPBE another of its products lies lower.", "r²SCAN+rVV10": -0.61, "HSE06-D3(BJ)": -0.66, "rev-vdW-DF2": -0.52, "RPBE": 0.06}, {"member": "one NH₃ from the gas, which leaves bound to the hydrogen halide", "r²SCAN+rVV10": -0.48, "HSE06-D3(BJ)": -0.56, "rev-vdW-DF2": -0.41, "RPBE": 0.12}, {"member": "one NMe₃ from the gas, which leaves bound to the hydrogen halide", "r²SCAN+rVV10": -0.78, "HSE06-D3(BJ)": -0.82, "rev-vdW-DF2": -0.67, "RPBE": -0.02}, {"member": "one pyridine from the gas, which leaves bound to the hydrogen halide", "r²SCAN+rVV10": -0.53, "HSE06-D3(BJ)": -0.6, "rev-vdW-DF2": -0.47, "RPBE": 0.11}], "agreement": {"margin": 0.03, "all methods but CCSD(T) on a cluster and RPBE and ωB97M-V on a cluster": {"on_each_member's_sign": {"agree": 4, "disagree": 2}, "on_each_pair's_order": {"agree": 14, "disagree": 0, "too_close_to_tell": 1}}, "all methods": {"on_each_member's_sign": {"agree": 0, "disagree": 5, "too_close_to_tell": 1}, "on_each_pair's_order": {"agree": 13, "disagree": 0, "too_close_to_tell": 2}}, "HSE06-D3(BJ) against r²SCAN+rVV10": {"on_each_member's_sign": {"agree": 4, "disagree": 0, "too_close_to_tell": 2}, "on_each_pair's_order": {"agree": 14, "disagree": 0, "too_close_to_tell": 1}, "mean_difference": -0.0783, "mean_absolute_difference_as_percent_of_the_mean_size": 19.3, "mean_absolute_difference_in_changes_between_members_as_percent_of_their_mean_size": 10.3}, "rev-vdW-DF2 against r²SCAN+rVV10": {"on_each_member's_sign": {"agree": 4, "disagree": 0, "too_close_to_tell": 2}, "on_each_pair's_order": {"agree": 14, "disagree": 0, "too_close_to_tell": 1}, "mean_difference": 0.0733, "mean_absolute_difference_as_percent_of_the_mean_size": 18.1, "mean_absolute_difference_in_changes_between_members_as_percent_of_their_mean_size": 6.7}, "RPBE against r²SCAN+rVV10": {"on_each_member's_sign": {"agree": 0, "disagree": 3, "too_close_to_tell": 3}, "on_each_pair's_order": {"agree": 13, "disagree": 0, "too_close_to_tell": 2}, "mean_difference": 0.588, "mean_absolute_difference_as_percent_of_the_mean_size": 145.3, "mean_absolute_difference_in_changes_between_members_as_percent_of_their_mean_size": 41.7}}}]}